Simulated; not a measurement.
{"film": "amorphous In–Zn oxide (In:Zn = 1:5)", "defect": "an oxygen vacancy", "series": "Oxygen vacancies in amorphous In–Zn oxide (In:Zn = 1:5), from site to site", "method": "Plane-wave PAW DFT in our DFT code, at the one k-point (¼, ¼, ¼) and at the film's own fixed lattice. r²SCAN found the structures, with the middle of a smooth cutoff at 330 eV in the searches and then at 540 eV. HSE06, DD-PBE0 and HISS are single points at those structures, at 510 eV. DD-PBE0 has 1/ε∞ = 0.253 of exact exchange, by the film's calculated ε∞, and HISS is a double range-separated hybrid. An even number of electrons was relaxed without spin, and then tested for a lower magnetic state in r²SCAN, but in the hybrids only at saddles with a narrow gap. \"HSE06, relaxed\" is no single point, but has each structure converged again in HSE06. At each charge DFT relaxed starting structures about the site, and for a full shell that stayed there a learned potential proposed more. The lowest form at the site was taken, which needn't be the lowest in the cell. Where hops were searched, it then settled, step by step, into any lower minimum that it reaches with its electrons kept, either over less than 0.2 eV or, if that minimum is no hop away, by a way no higher than its lowest hop. Values are for the settled form unless they say otherwise. A vacancy lies at that O site of the perfect film which is left over when all O are matched to those by the least movement, so it can move while trapped electrons stay on some of the same metals. An ionised one often settles at another site, and its main level then includes that move. Annealing, which wasn't done, would let an ionised one find lower sites and the glass close up further about it, and so raise its levels. A formation energy has the Fermi level at the conduction edge, counts O from ½O₂ and H from ½H₂ at rest, and has Kumagai and Oba's correction for a charge's images. A level (q/q′) is the Fermi level at which those charges tie. Levels are counted from the same method's conduction edge in the perfect cell, with its atoms at rest, so a negative one is in the gap and a positive one in the band. That edge is at Γ, from a 2×2×2 mesh. Electrons that spread over more than a quarter of the atoms are the band's, and give no value. Atoms' shares and charges, lengths and harmonic wavenumbers are r²SCAN's. A free energy adds the ideal gas and three modes for each atom that comes or goes, and no other change in the film's vibrations or edges. To see whether the glass itself had relaxed, each full shell's form was undone, with any missing O put back in the best of up to 25 holes. A form one hop away wasn't, and may include such a gain. It's the end of one of the lowest few hops, and others may end lower. In, Ga and Zn count as bonded to O within 2.65, 2.35 and 2.5 Å, and to H within 2.45, 2.2 and 2.25. A bond to O is broken or made if it passes that by 0.15 Å on both sides. Coordinates are in Å from the O, the vacant site, the H or the middle of two H.", "film's_making": "The film is modelled by 6 cubic, periodic and stoichiometric cells of 150 atoms, with no surface and no hydrogen of their own. A learned potential cooled each from a melt, at 30 K/ps from 1,900 to 700 K, at no pressure. Most compositions were cooled more slowly, but those like this one then tend to crystallise. 2 more of this film's cells were dropped for beginning to crystallise. r²SCAN relaxed the cells to zero pressure, though a cube keeps a shear stress of about 1 GPa, and aged them: it put a vacancy (neutral, and +2) or a proton at each O, or a hydride beside each metal atom, relaxed, undid that and relaxed again, and kept any form that was over 0.04 eV lower with no O–O or metal–metal bond. A wider search can still find lower ones. A sputtered or ALD film isn't made so, and its structure may differ.", "known_errors": "At 34 sites r²SCAN's search was repeated with twice the effort and another seed. Of their 60 forms, 49 kept their energy within 0.05 eV. Seven came out lower, by up to 0.4 eV (about 30% of r²SCAN's gap), and four higher, by up to 0.75. Forms in five compositions were relaxed again in cells eight times as large, in r²SCAN at the lower cutoff and with no new search. Some bare vacancies then gave their electrons to the band, and fell by 0.4 to 1.5 eV (30% of r²SCAN's gap or more), so the small cell can hold forms that a film wouldn't. They were all three neutral ones whose filled level lay within 0.3 eV of the conduction edge, three of 13 from there to 0.7, and seven of nine at +1 within 0.6, but none of 13 deeper forms. With electrons kept at the defect, 39 levels moved by 0.05 eV (root mean square; 4% of that gap), and 81 formation energies by 0.06, but 20 others, in which more than five atoms move over 0.5 Å, by 0.18 (15%). At the same structures, 16 r²SCAN levels differed in VASP by 0.04 eV, and 40 formation energies by 0.07 (root mean squares; 3 and 5% of the gap). From each method's conduction edge, 29 levels lay on average 0.57 eV higher in r²SCAN than in the RPA with G₀W₀'s edge, and 0.40 higher in HSE06 (19 and 14% of G₀W₀'s gap). DD-PBE0's and HISS's differed from the RPA's by 2 and 5% of it (root mean squares), though their gaps are 17% wider. Where the ionised vacancy barely stays at its site, how far it settles depends on the search. ", "lab_check": "We found no measured thermodynamic level or formation energy of this defect in an amorphous film, so those and their trends with composition are unchecked. In crystalline ZnO, each method makes the vacancy deep, with no stable +1 charge, as is observed. Its filled level's depth there was 32% (1.0 eV) less than its absorption peak's energy in HSE06, which misses our bar of 0.8 eV, and 9 to 11% less in DD-PBE0 and HISS. With no bar set, 53 neutral vacancies' filled levels in amorphous InGaZnO₄ were compared with the mean optical depths of states in two sorts of transistor, which were put down to vacancies only by comparison with DFT. On average HSE06's were 17 and 31% too shallow, DD-PBE0's 36 and 13% too deep, and HISS's within 15%. HSE06's gap of amorphous InGaZnO₄ is 21% under measured ones, and DD-PBE0's and HISS's are 8 to 9% over.", "cell": {"atoms": "In12 Zn60 O78", "side_Å": 12.29, "film's_density_g/cm³": 5.92}, "site": "cell 4, site 76 (InZn3), an O that was chosen at random, apart from its cell's others", "that_O_in_the_perfect_film": {"its_metals_(and_how_many_O_each_has)": "Zn at 1.96 Å (4 O), Zn at 1.97 Å (5 O), Zn at 1.99 Å (4 O), In at 2.25 Å (6 O)", "Bader_charge_e": -1.29, "electron's_potential_energy_over_the_mean_at_O_eV": 0.2, "atoms_within_3.5_Å_xyz": "O 0.00 0.00 0.00; Zn -0.91 1.73 -0.04; Zn 1.63 -0.07 1.11; Zn -1.37 -1.14 0.88; In 0.68 -1.60 -1.42; O -0.52 -2.66 0.02; O 2.40 -1.75 -0.15; O -2.02 1.55 -1.61; O 2.90 0.96 -0.13; O 1.21 0.04 -2.96; O -1.23 -1.41 -2.60; O 1.53 1.92 2.07; O -1.57 2.29 1.75; O 0.24 3.25 -0.58; O -3.06 -1.35 -0.20; In -0.98 0.65 -3.16; O -1.88 -0.88 2.67; O 1.50 -0.79 2.94"}, "cell's_gap_eV": {"r²SCAN": 0.86, "HSE06": 1.97, "DD-PBE0": 2.69, "HISS": 2.86, "HSE06, relaxed": 2.02}, "calculated_static_permittivity_in_the_correction": 12.1, "charges": [{"charge": "+2", "starting_structures": "30, of which 1 went to another place or bonding", "film's_change": {"furthest_move": "O by 0.91 Å", "move_over_0.5_Å": "2 O and 1 Zn", "bonds_broken": "2 Zn–O", "bonds_made": "1 Zn–O"}, "atoms_within_3.5_Å_xyz": "Zn -0.74 1.88 0.17; O -1.56 0.90 -1.19; Zn 1.88 -0.06 1.19; O 0.88 1.74 1.43; O -0.37 -2.43 0.03; Zn -1.60 -1.52 1.10; In 0.89 -1.78 -1.61; O 2.39 -1.66 -0.11; O 2.94 0.99 -0.14; O 1.30 -0.02 -2.90; O -1.03 -1.53 -2.67; In -0.91 0.57 -3.13; O 1.50 -0.73 2.98; O -3.06 -1.52 -0.17; O -1.95 -0.76 2.74; O 0.17 3.36 -0.76; O -1.79 2.37 1.75", "formation_energy_eV": {"r²SCAN": 3.08, "HSE06": 3.28, "DD-PBE0": 3.92, "HISS": 4.2, "HSE06, relaxed": 3.32}, "of_which_the_images'_correction_in_r²SCAN_eV": 0.48, "a_lower_form_one_hop_away": {"hop": "the vacancy moves", "barrier_in_r²SCAN_eV": 0.57, "formation_energy_eV": {"r²SCAN": 2.97, "HSE06": 3.18, "DD-PBE0": 3.82, "HISS": 4.11, "HSE06, relaxed": 3.24}}}, {"charge": "+1", "starting_structures": "3, of which 3 gave electrons to the conduction band", "no_form": "r²SCAN found none here, and the hybrids weren't tried."}, {"charge": "0", "starting_structures": "35, of which 10 gave electrons to the conduction band", "trapped_electrons": {"of_the_highest_filled_level": "Zn with 3 O has 13% (and gains 0.40 e), Zn with 3 O has 13% (and gains 0.41 e), Zn with 3 O has 13% (and gains 0.38 e)", "closest_of_those_metals": "Zn–Zn at 2.59 Å, against 3.06 in the perfect film"}, "film's_change": {"furthest_move": "Zn by 0.62 Å", "move_over_0.5_Å": "2 Zn and 1 O", "bonds_broken": "2 Zn–O"}, "atoms_within_3.5_Å_xyz": "Zn 1.18 0.17 1.16; Zn -1.17 -0.88 0.86; Zn -0.74 1.55 0.05; In 0.86 -1.76 -1.55; O -0.39 -2.48 0.05; O -1.83 1.47 -1.54; O 2.68 0.90 -0.04; O 2.48 -1.82 -0.27; O -1.08 -1.46 -2.58; O 1.26 0.00 -2.94; O -2.97 -1.24 -0.12; O 0.24 3.20 -0.51; O 1.49 2.00 2.14; O 1.44 -0.72 2.91; O -1.65 2.34 1.70; In -0.93 0.60 -3.18; O -1.89 -0.77 2.68; Zn -2.00 -2.57 -1.19", "trapped_electrons'_Kohn–Sham_level_eV": {"r²SCAN": -0.44, "HSE06": -1.09, "DD-PBE0": -1.78, "HISS": -1.64, "HSE06, relaxed": -1.07}, "formation_energy_eV": {"r²SCAN": 3.71, "HSE06": 3.48, "DD-PBE0": 3.5, "HISS": 3.84, "HSE06, relaxed": 3.48}}], "level_(+2/0)_from_the_conduction_edge_eV": {"r²SCAN": 0.31, "HSE06": 0.1, "DD-PBE0": -0.21, "HISS": -0.18, "HSE06, relaxed": 0.08}, "that_level_with_the_lower_forms_one_hop_away_eV": {"r²SCAN": 0.37, "HSE06": 0.15, "DD-PBE0": -0.16, "HISS": -0.14, "HSE06, relaxed": 0.12}, "stable_charge_at_the_conduction_edge,_before_any_hop": {"r²SCAN": "+2", "HSE06": "+2", "DD-PBE0": "0", "HISS": "0", "HSE06, relaxed": "+2"}, "those_methods_agree_on_it": false, "note_on_the_runs": "A run of rough relaxations has up to four, with the time of all and the steps of the longest.", "run_times": ["rough r²SCAN relaxations of a search, in our DFT code, 22 runs (149 to 150 atoms): 61 to 1,116 s each on 4 vCPUs (AMD EPYC, Intel Xeon).", "relaxations with a learned potential, and not DFT, 2 runs (149 atoms): 6 s each on one shared H100.", "r²SCAN relaxation and single point, in our DFT code, 4 runs (149 to 150 atoms): 154 to 581 s each on 8 vCPUs (Intel Xeon).", "single points in HSE06, DD-PBE0, HISS, with the search for lower states, in our DFT code, 2 runs (149 atoms): 39 to 58 s each on one H100.", "HSE06 relaxation and single point, in our DFT code, 2 runs (149 atoms): 24 to 27 s each on one H100.", "the molecule O₂ in each method, in our DFT code (2 atoms): 44 s on one H200.", "r²SCAN force constants by finite differences, in our DFT code (150 atoms): 252 s on 8 vCPUs (Intel Xeon).", "rough r²SCAN relaxations of a search, in our DFT code (150 atoms): 9 s on one H200.", "r²SCAN relaxation and single point, in our DFT code (150 atoms): 10 s on one H200.", "single points in HSE06, DD-PBE0, HISS, with the search for lower states, in our DFT code (150 atoms): 34 s on one H200.", "HSE06 relaxation and single point, in our DFT code (150 atoms): 20 s on one H200.", "single points in r²SCAN, HSE06, DD-PBE0, HISS, with the search for lower states, in our DFT code (150 atoms): 89 s on one H200.", "single points in HSE06, with the search for lower states, in our DFT code (150 atoms): 38 s on one H200."]}